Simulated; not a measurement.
{"formula": "La2Pt4AgSi3", "space_group": "P-4m2", "property": "optical response and colour of a metal", "method": {"name": "r²SCAN", "program": "dft", "known_error": "In our tests on 21 metals, its reflectance near 633 nm missed the measured one by 4 percentage points in the median, but by 19 to 28 in copper, TiN and AuAl₂, and in an earlier test by 38 in VN."}, "notes": ["The spectrum is that of independent particles, without local fields or spin–orbit coupling. The free electrons' damping isn't calculated, but taken as 0.1 eV. The transitions between bands are smeared by 0.1 eV, and their lifetimes, which would smooth peaks and dips, are left out.", "A reflectance is a flat surface's at normal incidence, and the colour is that of its mirror reflection in daylight. They and ε are means over polarisations. The film is free-standing and has that mean ε, and the sunlight is AM1.5G. The sphere is far smaller than the wavelength, and a value for a range is a mean over photon energy.", "r²SCAN misplaces the f levels of La, so the transitions from or to them are unreliable.", "The lowest plasmon is taken as the first energy at which ε₁ rises through zero with an ε₂ under 2, or under 5 if that zero is sharp. The strongest peak of energy loss can lie far higher. Over 8 eV ε₁ often grazes zero, so the plasmon can be many eV wide, and another zero could have counted. Its energy hasn't been tested against measurement."], "structure": {"cell": {"a": 4.329, "c": 10.133}, "sites": [["La", "2g", 0, 0.5, 0.254], ["Pt", "1a", 0, 0, 0], ["Pt", "1b", 0.5, 0.5, 0], ["Pt", "2g", 0, 0.5, 0.6461], ["Ag", "1c", 0.5, 0.5, 0.5], ["Si", "1d", 0, 0, 0.5], ["Si", "2g", 0, 0.5, 0.8785]], "relaxed_in": "r²SCAN", "starting_structure": "a calculated one from the Alexandria database"}, "values": {"unscreened_plasma_energy_of_free_electrons_eV": 4.28, "least_unscreened_plasma_energy_over_polarisations_eV": 2.92, "polarisation_of_plasmon_and_onset": "across c", "lowest_plasmon_eV": 14.79, "interband_onset_eV": null, "reflectance_percent": {"450 nm": 43, "550 nm": 44, "633 nm": 49, "650 nm": 50}, "permittivity_at_633_nm": {"ε1": -0.64, "ε2": 12}, "interband_ε2": {"0.5 eV": 60, "0.75 eV": 41, "1 eV": 31, "1.25 eV": 21, "1.5 eV": 17, "2 eV": 12, "3 eV": 11, "5 eV": 7.9}, "plasmonic_quality_−ε1/ε2_at_633_nm": 0.05, "colour_CIELAB": {"L*": 73, "a*": 2, "b*": 1, "C*": 2}, "sunlight_absorbed_by_an_opaque_piece_percent": 44, "daylight_through_a_10_nm_film_percent": 34, "width_of_hyperbolic_range_eV": 0.0, "absorption_of_a_small_sphere_in_water_um2_per_um3": {"400 to 700 nm": 19, "700 to 1350 nm": 7.4}, "mean_interband_ε2_from_800_to_2500_nm": 32}, "ground_state": {"method": "r²SCAN", "program": "dft", "energy_above_hull_meV_per_atom": 73, "magnetic_order": "none"}, "notes_on_the_results": {"notes": ["The free electrons' plasma energy is 4.28 eV (4.8 across c and 2.9 along c). The plasmon is given for light polarised across c, where the crystal conducts best. That polarisation's ε₁ first rises through zero at 1.68 eV, but with an ε₂ of 12 that is too damped to count as a plasmon. The lowest zero that is sharp, or has little loss, is the plasmon at 14.79 eV.", "For light polarised across c, the ε₂ of the transitions between bands is already over 1 at 0.3 eV, the lowest energy that is looked at, so no onset is given. A clear window, in which it stays under 1 just above the plasmon, is looked for only where the plasmon lies under 5 eV.", "At 633 nm, by axis, ε is 2.4 + 13i across c and −6.6 + 11i along c. Depending on the polarisation, it reflects 43% across c and 59% along c, a contrast of 16 points.", "The absorption of a small sphere of it in water has no strong, clear peak between 0.5 and 5 eV, but rises to 53 μm² per μm³ by 5 eV. The sphere's plasmon needs ε₁ near −3.5 and a small ε₂.", "From 5.47 eV to 6.58 eV, ε₁ is negative for one polarisation and positive for another, and that is the widest of several such stretches. But to count as hyperbolic it has to be larger in size than ε₂ in both, and no such range is 0.05 eV wide. Within that stretch it comes nearest at 6.24 eV, where ε is 0.73 + 6.7i across c and −0.97 + 6.9i along c."]}, "run_times": {"this_property": ["r²SCAN single point with independent-particle optics (10 atoms, 294 k-points, 147-point k-mesh for the optics, 166 bands, k·p interpolation between the k-points): 87 s on 4 vCPUs (AMD EPYC)."]}}